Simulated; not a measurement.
{"formula": "Cu2(OH)3Cl", "space_group": "P2_1/m", "property": "magnetic ordering temperature, exchange couplings and magnons", "method": {"name": "r²SCAN+U+rVV10 (U = 3 eV on Cu) fit to collinear orders' energies, with a classical Monte Carlo", "program": "The DFT code and UppASD 6.0.2", "known_error": "Our tests had too few crystals with such spins to give its error."}, "notes": ["The couplings are from the energies of collinear orders, with the relaxed crystal held. 25 runs were made, in cells of up to 36 atoms. The k-meshes have 24 to 48 points.", "The magnons are from linear spin-wave theory without anisotropy.", "Without a U, this fit gave KCuF₃ five times its measured temperature, so with spins on Cu its temperatures may be far too high.", "The Curie–Weiss temperature is much rougher than an ordering temperature, and can have the wrong sign where couplings compete.", "A coupling's neighbours are the number of such pairs that an atom of its first site has, on average.", "With the same couplings, quantum spins S would have mean-field and Curie–Weiss temperatures (S + 1)/S times as large as these classical ones.", "With a U the couplings and magnons may still be too strong. Classical spins order too low, which can hide that in the temperature.", "An element's sites are numbered as they come in the structure.", "The remaining notes are on the crystal's structure and ground state.", "In our tests on ten oxides and oxychlorides of divalent Cu, the gap in r²SCAN with a U missed measured ones by 0.4 eV on average, and was from 1.0 too narrow to 0.4 too wide.", "r²SCAN+U+rVV10 can choose the wrong magnetic order, or give one to a crystal that really has none."], "caution": "Some of these results are doubtful; see the notes after them.", "values": {"neel_temperature_K": 13, "mean_field_temperature_K": 27, "curie_weiss_temperature_K": -3.9, "model_keeps_the_order": true, "magnon_bandwidth_meV": 22, "fastest_magnon_speed_km_per_s": 2.0, "slowest_magnon_speed_km_per_s": 1.0, "mean_spins_with_what_they_induce_μB": {"Cu1": 1.0, "Cu2": 1.0}, "chief_couplings": [{"pair": "Cu1–Cu1", "distance_Å": 3.04, "neighbours": 2, "spins": "parallel", "J_meV": 2.22}, {"pair": "Cu2–Cu2", "distance_Å": 3.04, "neighbours": 2, "spins": "opposed", "J_meV": -3.1}, {"pair": "Cu2–Cu2", "distance_Å": 6.08, "neighbours": 2, "spins": "parallel", "J_meV": -0.77}, {"pair": "Cu2–Cu2", "distance_Å": 6.31, "neighbours": 2, "spins": "parallel", "J_meV": 0.12}, {"pair": "Cu1–Cu2", "distance_Å": 3.18, "neighbours": 2, "spins": "parallel", "J_meV": 0.66}, {"pair": "Cu1–Cu2", "distance_Å": 3.18, "neighbours": 2, "spins": "opposed", "J_meV": -0.52}, {"pair": "Cu1–Cu2", "distance_Å": 5.35, "neighbours": 2, "spins": "opposed", "J_meV": 0.07}, {"pair": "Cu1–Cu2", "distance_Å": 6.3, "neighbours": 2, "spins": "parallel", "J_meV": 0.04}]}, "measured": ["Measured: Néel temperature 7.2 K."], "structure": {"cell": {"a": 5.657, "b": 6.075, "c": 5.594, "beta": 93.18}, "sites": [["Cu", "2a", 0, 0, 0], ["Cu", "2e", 0.0111, 0.25, 0.5004], ["O", "2e", 0.8269, 0.25, 0.8728], ["O", "4f", 0.146, 0.5067, 0.683], ["H", "2e", 0.6663, 0.25, 0.9255], ["H", "4f", 0.3167, 0.5306, 0.6992], ["Cl", "2e", 0.3702, 0.25, 0.2048]], "relaxed_in": "r²SCAN+U+rVV10 (U = 3 eV on Cu)", "starting_structure": "a calculated one from the Materials Project"}, "ground_state": {"method": "r²SCAN+U+rVV10", "program": "dft", "energy_above_hull_meV_per_atom": 6, "magnetic_order": "antiferromagnetic"}, "notes_on_the_results": {"notes": ["They are fitted to E = −Σ J e·e over pairs of unit vectors, so a positive J favours parallel spins. There are 16 couplings, out to 6.4 Å, which take in those of longer bonds. Of the couplings, 8 are too small to tell from none, and taken as none. The fit has no separate term for one bond within that reach, at 6.37 Å, so its coupling is either missing or taken in by others. The fit misses the energies by 0.05 meV per spin, where those energies span 6.6 meV per spin.", "All of one atom's couplings add up to: Cu1 +6.73, Cu2 +7.18 meV. In such a sum each counts as positive where it favours this order. In the model, parallel spins lie 4.0 meV per spin above this order, with the structure held.", "In the model this order is stable against every small turn, so no spiral, canting or other order lies lower.", "The remaining notes are on the crystal's structure and ground state.", "The crystal lies 6 meV per atom above another structure of this formula, a measured one (COD 9007718) in space group Pnma."]}, "run_times": {"this_property": ["r²SCAN+U+rVV10 single point, 23 runs (spin-polarised): from 9 s to 18 s (both of those: 36 atoms, 24 k-points) on 16 vCPUs (AMD EPYC), summing to 5.6 min.", "r²SCAN+U+rVV10 single point, 2 runs (18 atoms, 48 k-points, spin-polarised): 15 to 20 s each on 4 vCPUs (AMD EPYC).", "UppASD, classical Heisenberg Monte Carlo temperature scan with the model's ground state and spin waves (8 spins and 48 couplings per cell, supercells of some thousands of spins): 15 s on 16 vCPUs (Intel Xeon).", "Together these used 96 vCPU-minutes."]}}